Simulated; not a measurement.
{"formula": "Zn(NH3)2Se4", "space_group": "P2_1", "property": "spin–orbit splittings at the band edges", "method": {"name": "r²SCAN with spin–orbit coupling", "program": "dft", "known_error": "In our tests on 11 semiconductors with no atom heavier than tellurium, r²SCAN's split-off energies were typically 5% under the measured ones (in Carrier and Wei, arXiv:cond-mat/0403409), while its gaps are usually too narrow, and its spin splittings have had only one test against measurement (Sakano et al., arXiv:1205.3005)."}, "notes": ["The bands, and so the gap, were made self-consistent with spin–orbit coupling, with no atom moved.", "Coordinates of k are in the reciprocal axes of the conventional cell.", "The remaining notes are on the crystal's structure and ground state.", "The gap in r²SCAN+rVV10 is typically 20 to 30% too narrow, by our tests."], "values": {"r²SCAN_gap_without_the_coupling_eV": 1.29, "r²SCAN_gap_with_the_coupling_eV": 1.25, "valence_top_at": "near k = (0.27, 0, −0.25)", "conduction_bottom_at": "near k = (0.5, 0, −0.38)", "valence_spin_splitting_meV": 26, "conduction_spin_splitting_meV": 29, "conduction_spin_splitting_coefficient_α_eV_Å": 0.14}, "structure": {"cell": {"a": 5.75, "b": 11.36, "c": 6.334, "beta": 113.74}, "sites": [["Zn", "2a", 0.1708, 0, 0.1148], ["N", "2a", 0.1521, 0.1176, 0.8659], ["N", "2a", 0.1884, 0.5072, 0.8945], ["H", "2a", 0.0307, 0.6411, 0.2338], ["H", "2a", 0.1887, 0.5135, 0.7339], ["H", "2a", 0.2284, 0.0868, 0.7556], ["H", "2a", 0.3056, 0.4385, 0.9737], ["H", "2a", 0.2748, 0.5818, 0.9806], ["H", "2a", 0.2472, 0.1932, 0.937], ["Se", "2a", 0.0302, 0.8197, 0.6162], ["Se", "2a", 0.2853, 0.8092, 0.0199], ["Se", "2a", 0.3847, 0.2758, 0.4246], ["Se", "2a", 0.4621, 0.0709, 0.4878]], "relaxed_in": "r²SCAN+rVV10", "starting_structure": "a calculated one from the Materials Project"}, "ground_state": {"method": "r²SCAN+rVV10", "program": "dft", "energy_above_hull_meV_per_atom": 0, "magnetic_order": "none"}, "notes_on_the_results": {"notes": ["Without the coupling, neither edge is a threefold level that lies clear of the other bands, so no split-off energy is given.", "Spins at the valence edge: the band's two branches lie 26 meV apart, with their spins roughly along [2 0 1]. The edge is a valley away from the k-points at which time reversal makes them meet, so it has no linear coefficient. Of such points the band comes nearest to the edge at the zone-boundary point k = (0.5, 0, 0), 90 meV lower, near which its branches part by 2αk, with α of 0.13 eV Å roughly across [2 0 −3] and next to nothing along it.", "Spins at the conduction edge: the band's two branches lie 29 meV apart. The edge lies 0.135 Å⁻¹ from the zone-boundary point k = (0.5, 0, −0.5), where time reversal makes them meet, and 10 meV lower than the band there. Near that point they part by 2αk, with a linear coefficient α of 0.14 eV Å roughly along [2 0 3] and next to nothing across it. The spins keep mostly to one axis, along [2 0 3]. Their component along it makes up 93% of their squared length, with each direction of k weighted by its splitting squared. Rashba's pattern makes up 2% of the spins' squared length, with the same weights."]}, "run_times": {"this_property": ["r²SCAN single point, 2 runs (26 atoms): 14 s (24 k-points) and 63 s (126 k-points) on 4 vCPUs.", "r²SCAN single point with band energies, 3 runs (26 atoms, 24 k-points): from 38 s (bands at 78 k-points) to 57 s (bands at 39 k-points) on 4 vCPUs, summing to 2.5 min.", "r²SCAN single point with band energies (26 atoms, 24 k-points, bands at 27 k-points): 19 s on 16 vCPUs (Intel Xeon Platinum 8259CL).", "r²SCAN+SOC single point with band energies (26 atoms, 24 k-points, with a search for the band edges over many further k-points): 2.0 min on 16 vCPUs (AMD EPYC).", "Together these used 53 vCPU-minutes."]}}